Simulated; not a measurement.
{"formula": "Sr5Pt2Ag", "space_group": "I4/mcm", "property": "core-level shift in X-ray photoemission", "of": {"line": "Ag 3d", "reference": "silver, in space group 225"}, "method": {"name": "r²SCAN without spin–orbit coupling, with a core electron lifted to the Fermi level on one atom in a supercell of 64 atoms, and the valence electrons relaxed (ΔSCF). Our own script subtracts the reference crystal's result", "program": "VASP 6.6.1", "known_error": "In our tests on 43 lines of metals it missed the measured shifts by 0.3 eV on average, and Pd's and Pt's in intermetallics were about 0.6 too high."}, "notes": ["A positive shift is a higher binding energy than the reference's. The initial-state part is from the level's depth in the ground state, and the screening part is positive where the hole is screened less well than in the reference. Satellites, vibrations and surfaces are left out.", "The level's depth is from the crystal's own cell, and the screening part from two runs of the supercell with the same settings, with the hole and without. There the hole's atom is a species of its own, and the others may have softer PAW files.", "The reference was calculated at its measured structure."], "structure": {"cell": {"a": 8.2, "c": 15.383}, "sites": [["Sr", "4c", 0, 0, 0], ["Sr", "16l", 0.1693, 0.6693, 0.1333], ["Pt", "8h", 0.3754, 0.8754, 0], ["Ag", "4a", 0, 0, 0.25]], "relaxed_in": "r²SCAN", "starting_structure": "a guess, made by putting other elements into another crystal's structure, and relaxing or resizing it with learned potentials"}, "values": {"binding_energy_from_the_fermi_level_eV": 368.4, "binding_energy_shift_eV": 0.1, "initial_state_part_eV": 0.18, "screening_part_eV": -0.08, "counted_from": "the Fermi level", "reference_counted_from": "the Fermi level"}, "ground_state": {"method": "r²SCAN", "program": "our DFT code", "energy_above_hull_meV_per_atom": 2, "magnetic_order": "none"}, "run_times": {"this_property": ["VASP, r²SCAN ground state with its core levels, 2 runs: 19 s (1 atom, 23×23×23 k-mesh) and 3.4 min (16 atoms, 200 k-points) on 16 vCPUs (AMD EPYC).", "VASP, r²SCAN ΔSCF core-level binding energy from a ground state and a core-hole run, 2 runs: 3.0 min (27 atoms, 4×4×4 k-mesh) and 12 min (64 atoms, 18 k-points) on 16 vCPUs (AMD EPYC).", "Together these used 5.0 vCPU-hours.", "Its runs, timed or not, include those on its reference."]}}